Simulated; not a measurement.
{"formula": "Cd2ZnS3", "space_group": "Imm2", "property": "point defect", "of": {"defect": "S vacancy", "site": ["S", "2b", 0, 0.5, 0.7219]}, "method": {"name": "HSE06 supercell at one k-point, with the atoms held where r²SCAN left them after a search in PBEsol, and corrected for its size", "program": "VASP 6.6.1, with our DFT code for the band gap and the permittivities, and pydefect 0.10.1 for the correction", "known_error": "Seven anion vacancies' levels were 0.5 eV from measured ones on average."}, "notes": ["The remaining notes are on the crystal's structure and ground state.", "The gap in r²SCAN is typically 20 to 30% too narrow, by our tests."], "caution": "Some of these results are doubtful; see the notes after them.", "structure": {"cell": {"a": 4.013, "b": 12.119, "c": 5.743}, "sites": [["Cd", "4d", 0, 0.3368, 0], ["Zn", "2a", 0, 0, 0.0013], ["S", "2b", 0, 0.5, 0.7219], ["S", "4d", 0, 0.1578, 0.7689]], "relaxed_in": "r²SCAN", "starting_structure": "a calculated one from the Alexandria database"}, "values": {"host_band_gap_eV": 2.37, "stable_charges": [2, 0], "further_charges_may_be_stable": true, "transition_levels": [{"charges": "+2/0", "above_valence_band_eV": 1.56, "below_conduction_band_eV": 0.81}]}, "ground_state": {"method": "r²SCAN", "program": "our DFT code", "energy_above_hull_meV_per_atom": 12, "magnetic_order": "none"}, "notes_on_the_results": {"notes": ["Charges from +2 to 0 were calculated, in a supercell of 48 atoms whose images lie 9.9 Å apart. There, at one mean-value k-point, away from Γ, VASP relaxed eight defect structures with PBEsol, and then, with r²SCAN, the best at each charge that the defect held. A relaxation stops, often at its first step in the second functional, once it is predicted to gain under 4 meV more in the first or 8 meV in the second, and that gain is counted. One that runs out of steps may have up to 50 meV left. The size correction (after Kumagai and Oba) uses a static permittivity of 8.9 to 9.2 by axis. Of two sites it is on the one that is lowest at a charge of +2, by 0.15 eV in PBEsol. Its other charges were started only there, and on another site its levels may differ.", "VASP then ran HSE06 on three of the defect's structures and on the perfect cell, with the atoms held. Those are the states that were stable in r²SCAN or might become so, and the hybrid hasn't tested any other charge. The valence-band top is the perfect cell's highest level, moved by r²SCAN's step from its k-point to the true top, and the gap of 2.4 eV is HSE06's by our DFT code.", "As the Fermi level rises through the gap, the defect's charge goes from +2 to 0. (+2/0) lies 1.56 eV above the valence-band top and 0.81 eV below the conduction-band bottom. It takes more than one electron at once (negative U), and there the charge +1 lies 0.39 eV higher. No negative state was found to be stable in the gap.", "Counting from the valence-band top, the study from r²SCAN's energies, in the same gap, has (+2/0) at 1.43 eV.", "At a charge of +2, its 2 nearest Zn (at first 2.37 Å away) move about 0.7 Å outwards, and its 2 nearest Cd (at first 2.54 Å away) move about 0.6 Å outwards. At a charge of 0, its 2 nearest Zn (at first 2.37 Å away) move about 0.45 Å outwards, and its 2 nearest Cd (at first 2.54 Å away) move about 0.65 Å inwards.", "No run was made at a negative charge, since the search stops where PBEsol shows no level of the defect's own for more electrons, so such a state isn't ruled out."]}, "run_times": {"this_property": ["Our DFT code, r²SCAN single point (6 atoms, 64 k-points): 4 s on 4 vCPUs (Intel Xeon 6975P-C).", "Our DFT code, HSE06 single point (6 atoms, 72 k-points): 13 s on 16 vCPUs (AMD EPYC).", "Our DFT code, r²SCAN single point with band energies (6 atoms, 135 k-points, bands at 4 k-points): 7 s on 4 vCPUs (Intel Xeon 6975P-C).", "Our DFT code, r²SCAN DFPT Γ-point phonons, permittivity and Born charges with their ground state (6 atoms, 120 k-points, 540-point k-mesh for the density and further k-points of its own for the field's response): 2.2 min on 4 vCPUs (Intel Xeon 6975P-C).", "pydefect, finite-size charge corrections, 9 runs: 2 s each on 4 vCPUs, summing to 18 s.", "Its runs, timed or not, include those on the perfect crystal, and the semilocal search for the defect's structures."]}}